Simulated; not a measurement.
{"fragment": "TiCpCl3", "formula": "TiC5H5Cl3", "covered_by": "Ti*, 25 in the cell, or 17.9 a nm²", "abbreviations": {"Cp": "cyclopentadienyl, C5H5"}, "face": "Al₃Ti(110)", "about": "Part of a network of reactions for the thermal atomic layer deposition of Al3Ti on itself. The slab was cut from the crystal at rev-vdW-DF2's lattice (a = 3.833, c = 8.610 Å), and is 8.1 Å thick, with its lowest 57% of atoms held and Al outermost. In rev-vdW-DF2 it had the lowest surface energy of 23 endings of 9 low-index faces that aren't polar, each in its smallest cell, at chemical potentials midway between those of the film's equilibria with its two neighbouring solids. In rev-vdW-DF2's tests of this slab with Cl, CO and an adatom, a finer k-mesh than the energies' moved an energy of adsorption by up to 0.03 eV (1.9%), a wider cell (where the site was the same) by 0.007 eV (0.5%), and more held layers by 0.07 eV (4.5%), where the percentages are of those energies' mean size.", "method": "Plane-wave PAW DFT in our DFT code. rev-vdW-DF2 made the structures and vibrations, from starts that learned potentials proposed, and r²SCAN+rVV10, optB88-vdW and RPBE are single points on those structures. optB88-vdW is close kin to rev-vdW-DF2, so their agreement shows little. RPBE has no dispersion, so it binds large fragments too weakly, to the slab and to each other. A star marks what is adsorbed. Energies are electronic, with no zero-point energy unless they say so. PET-MAD ran with D3 dispersion. The slab is Al66Ti18, with its lowest 48 atoms held, in a cell of 1.40 nm² by 30 Å, with a dipole correction. Its k-mesh is 2×2 shifted for structures and 3×3 shifted for energies, which are extrapolated from a Gaussian smearing of 0.2 eV. Each energy had a search for lower electronic states. rev-vdW-DF2's also tested for a magnet, and the other methods have spin only where it found one. But r²SCAN+rVV10, which favours magnets, was tried with spin on this layer in any case. In a bond or a structure the slab's atoms are marked (s) and the layer's (l), and z is from the slab's highest atom under the layer alone. Atoms count as bonded within 1.22 times the sum of their covalent radii plus 0.1 Å, and hollows of different stacking aren't told apart. Wavenumbers are with the slab held still, so by the reduced mass the stretch of a bond to one of its atoms is too low, by up to about half where that atom is much the lighter. The layer is held still too, so the stretch of a heavy atom's bond to one of its light atoms can be several times too low. The layer serves as the surface. Its atoms stay near their places in the lowest arrangement found in which all touch the slab, and none of the slab's moves by over about 1.8 Å. Each energy is taken against that layer alone. Whatever the equation names is added to the whole layer. Whether such a layer would form, or last at a process's temperature, isn't tested here.", "the_layer_alone_in_rev-vdW-DF2": {"copies_by_their_bonds": {"Ti to 1 Al": 11, "Ti to 4 Al and 1 Ti": 6, "Ti to 5 Al": 6, "Ti to 2 Al": 2}, "contacts_of_bonding_length_between_copies": {"Ti–Ti": 77}, "it_rebuilds_the_face": "It moves atoms of the slab by up to about 1.1 Å."}, "known_errors": ["Against 9 binding energies of H, O and small molecules on Ru, Rh and Ir, derived from measurements, the mean absolute error was 0.33 eV (29% of the mean size) in rev-vdW-DF2, 0.49 (43%) in r²SCAN+rVV10, 0.33 (29%) in optB88-vdW and 0.29 (25%) in RPBE. In rev-vdW-DF2, all of them were too strong. RPBE's error is mostly that of NH₃ and two alkanes, which it binds too weakly or not at all. In rev-vdW-DF2, 7 differences between them of over 0.2 eV (0.61 on average) were 25% off, and 100% had the right sign. So rev-vdW-DF2 missed our pass mark (0.2 eV and 25%, with differences under 50% off and 85% right in sign). Trends between faces are barely tested. No measured case had a halogen, a precursor or a large ligand, or was on Mo or a compound.", "In all 26 whole reactions that were checked against tabulated enthalpies (of metal halides, carbonyls and RuO₄), all four methods put the way from the gaseous precursor to the film too far uphill, by a mean 1.6 to 1.9 eV a molecule (47% to 57% of the mean size). Their spread doesn't show this error, and how it's shared among the steps is unknown.", "That check is of clean faces. Among spectators only two values were checked, water's binding among O on Ru and CO's barrier to burning among O on Rh (with 0.44 of a layer, against the measured 0.5), and the mean absolute error was 0.18 eV (20% of the mean size) in rev-vdW-DF2, 0.33 (37%) in r²SCAN+rVV10, 0.18 (21%) in optB88-vdW and 0.27 (30%) in RPBE. These are too few for a pass.", "A lower arrangement may exist. A fragment that is no step's reactant has seldom had such a start.", "Of 161 random states and tops on covered faces, a search twice as long from another seed found one lower by over 0.1 eV for 29 (18%), by 1.12 eV at most, and only a higher one for 25. It found one for 1 of the 2 that had none.", "In 14 random cases with no spin in the narrower cells, VASP's r²SCAN+rVV10 gave the saddles' heights over their two ends within 0.008 eV of this program's on average (1.0% of their mean size), and 0.04 eV at worst."], "search": "The learned potential PET-MAD relaxed 112 starts, and then 96 changes to the lowest. The starts brought the free molecule down onto the layer, and as that could bond its centre to the surface, 72 more were docked. Another learned potential relaxed the lowest again, with more starts. DFT relaxed 3 of the proposed structures.", "reaction": "TiCpCl3(g) → TiCpCl3*", "its_energy_eV": {"covered": {"rev-vdW-DF2": -5.16, "r²SCAN+rVV10": -5.6, "optB88-vdW": -5.18, "RPBE": -3.32, "range": "2.28 eV, 47% of their mean size (0.44 eV without RPBE)", "signs": "agree"}, "clean": {"rev-vdW-DF2": -0.92, "r²SCAN+rVV10": -1.12, "optB88-vdW": -1.07, "RPBE": -0.1}}, "rise_from_the_clean_face_eV": {"rev-vdW-DF2": -4.24, "r²SCAN+rVV10": -4.48, "optB88-vdW": -4.11, "RPBE": -3.22, "range": "1.26 eV, 31% of their mean size (0.37 eV without RPBE)", "signs": "agree"}, "in_rev-vdW-DF2": {"bonded": "Ti to 3 Ti; C to 1 Ti; Cl to 2 Ti (×2); Cl to 3 Ti", "bonded_on_the_clean_face": "Cl to 1 Al (×2)", "bonds_to_the_slab_Å": {"Ti1–Ti(l)": [2.66, 2.81, 3.19], "C2–Ti(l)": [2.51], "Cl12–Ti(l)": [2.48, 2.55], "Cl13–Ti(l)": [2.46, 2.63, 2.64], "Cl14–Ti(l)": [2.43, 2.48]}, "own_bonds_Å": {"Ti1–C2": 2.26, "Ti1–C4": 2.37, "C2–C4": 1.44, "Ti1–C6": 2.43, "C4–C6": 1.42, "Ti1–C8": 2.39, "C6–C8": 1.42, "Ti1–C10": 2.28, "C2–C10": 1.44, "C8–C10": 1.42, "Ti1–Cl12": 2.79, "Ti1–Cl13": 2.66, "Ti1–Cl14": 2.58}, "bader_charge_e": "not given, as its basins were doubtful", "work_function_eV": {"the_layer_alone": 3.64, "with_it": 3.57}, "wavenumbers_cm-1": "62 75 81 87 98 123 139 159 168 175 185 202 212 236 250 299 327 338 576 577 762 780 796 817 836 879 911 940 983 1030 1047 1093 1205 1311 1339 1391 1404 2835 2915 3127 3145 3151", "structure_Å": "Ti1 0.00 0.00 4.11; C2 -1.99 -0.34 5.11; H3 -3.00 0.07 4.90; C4 -1.56 -1.66 4.73; H5 -2.21 -2.44 4.27; C6 -0.40 -1.96 5.50; H7 0.18 -2.87 5.41; C8 -0.10 -0.85 6.34; H9 0.74 -0.79 7.03; C10 -1.08 0.15 6.11; H11 -1.15 1.10 6.63; Cl12 2.11 1.82 4.07; Cl13 -1.01 2.45 4.06; Cl14 2.07 -1.53 3.85; Ti(l) 0.66 2.32 2.03; Ti(l) -2.23 0.51 2.76; Ti(l) 0.61 -1.55 1.85; Ti(l) 3.35 2.28 1.97; Ti(l) -1.96 3.12 1.88; Ti(l) 3.41 -1.53 1.83"}, "notes": ["TiCpCl3* is bound differently on the clean face (Cl to 1 Al (×2)), so the two faces' values are of unlike states."], "doubts": ["Some of these results are doubtful; see the notes after them."], "notes_on_the_results": {"doubts": ["TiCpCl3* moves distant atoms of the slab or the layer by up to 0.81 Å, so its energy may include a change of the face itself.", "TiCpCl3* has a moment in r²SCAN+rVV10 that differs from rev-vdW-DF2's by over 2 μB, so that energy may include the slab's own magnetism.", "TiCpCl3* had the program's warning on its electronic state: changed order, unconfirmed state.", "In rev-vdW-DF2 2 of 3 starts of TiCpCl3* didn't stay as they were. The lowest of those became TiCpCl* + 2 Cl*, 1.93 eV below the given state, which may be short-lived.", "On PET-MAD 84 of 112 starts of TiCpCl3* broke up, so it may split as it lands. Its state is only the lowest that stayed whole.", "TiCpCl3* on the clean face has a moment in r²SCAN+rVV10 that differs from rev-vdW-DF2's by over 2 μB, so that energy may include the slab's own magnetism.", "The layer alone had the program's warning on its electronic state: changed order."]}, "run_times": ["a search for a fragment's layers with the learned potential PET-MAD (114 atoms): 2,484 s on 16 vCPUs (AMD EPYC).", "anneals by molecular dynamics, and relaxations with a learned potential, and not DFT (109 atoms): 107 s on one shared H100.", "relaxations with a learned potential, and not DFT, 2 runs (109 to 123 atoms): 1 to 33 s each on one shared H100.", "rev-vdW-DF2 relaxation of a slab in our DFT code, 6 runs (109 to 123 atoms): 186 to 4,323 s each on 16 vCPUs (AMD EPYC, Intel Xeon).", "rev-vdW-DF2 single point on a slab in our DFT code, with a search for lower electronic states, 4 runs (109 to 123 atoms): 84 to 785 s each on 16 vCPUs (AMD EPYC, Intel Xeon).", "a search for a fragment's poses with the learned potential PET-MAD (123 atoms): 2,309 s on 16 vCPUs (Intel Xeon).", "r²SCAN+rVV10 single point on a slab in our DFT code, with a search for lower electronic states, 2 runs (109 to 123 atoms): 334 to 562 s each on 16 vCPUs (Intel Xeon).", "optB88-vdW single point on a slab in our DFT code, with a search for lower electronic states, 2 runs (109 to 123 atoms): 124 to 258 s each on 16 vCPUs (Intel Xeon).", "RPBE single point on a slab in our DFT code, with a search for lower electronic states, 2 runs (109 to 123 atoms): 85 to 94 s each on 16 vCPUs (Intel Xeon).", "r²SCAN+rVV10 single point on a slab in our DFT code, with a search for lower electronic states, 2 runs (109 to 123 atoms): 2,375 to 3,675 s each on 32 vCPUs (AMD EPYC).", "rev-vdW-DF2 force constants of an adsorbate by finite differences in our DFT code, 3 runs (123 atoms): 618 to 1,090 s each on 16 vCPUs (AMD EPYC, Intel Xeon)."]}